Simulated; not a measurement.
{"formula": "KCu2NbSe4", "space_group": "Ama2", "property": "point defect", "of": {"defect": "interstitial H"}, "method": {"name": "HSE06 supercell at one k-point, with the atoms held where r²SCAN+rVV10 left them after a search in PBEsol, and corrected for its size", "program": "VASP 6.6.1, with our DFT code for the band gap and the permittivities, and pydefect 0.10.1 for the correction", "known_error": "Hydrogen's levels were 0.09 eV from measured ones on average in eight semiconductors."}, "notes": ["Charges from +1 to −1 were calculated, in a supercell of 48 atoms whose images lie 9.5 Å apart. There, at one mean-value k-point, away from Γ, VASP relaxed twelve defect structures with PBEsol, and then, with r²SCAN+rVV10, the best at each charge that the defect held. A relaxation stops, often at its first step in the second functional, once it is predicted to gain under 4 meV more in the first or 8 meV in the second, and that gain is counted. One that runs out of steps may have up to 50 meV left. The size correction (after Kumagai and Oba) uses a static permittivity of 8.4 to 14.1 by axis.", "Only its likeliest places were calculated, so a lower one may have been missed. Only the nearest neighbours are listed, so longer bonds may be left out.", "The remaining notes are on the crystal's structure and ground state.", "r²SCAN+rVV10 puts Cu's and Ag's filled d levels too high, so such a compound's gap is typically 0.6 to 1.1 eV too narrow, and can close."], "values": {"host_band_gap_eV": 2.21, "stable_charges": [1, -1], "transition_levels": [{"charges": "+1/-1", "above_valence_band_eV": 1.29, "below_conduction_band_eV": 0.93}]}, "structure": {"cell": {"a": 7.62, "b": 18.814, "c": 5.639}, "sites": [["K", "4b", 0.25, 0.1822, 0], ["Cu", "4a", 0, 0, 0.2634], ["Cu", "4b", 0.25, 0.3929, 0.2453], ["Nb", "4b", 0.25, 0.3895, 0.7454], ["Se", "4b", 0.25, 0.2868, 0.4904], ["Se", "4b", 0.25, 0.4972, 0.4972], ["Se", "8c", 0.0089, 0.1076, 0.4964]], "relaxed_in": "r²SCAN+rVV10", "starting_structure": "a measured one from the Crystallography Open Database"}, "ground_state": {"method": "r²SCAN+rVV10", "program": "our DFT code", "energy_above_hull_meV_per_atom": 0, "magnetic_order": "none"}, "notes_on_the_results": {"notes": ["VASP then ran HSE06 on three of the defect's structures and on the perfect cell, with the atoms held. Those are the states that were stable in r²SCAN or might become so, and the hybrid hasn't tested any other charge. The valence-band top is the perfect cell's highest level, moved by r²SCAN's step from its k-point to the true top, and the gap of 2.2 eV is HSE06's by our DFT code.", "As the Fermi level rises through the gap, the defect's charge goes from +1 to −1. (+1/−1) lies 1.29 eV above the valence-band top and 0.93 eV below the conduction-band bottom. It takes more than one electron at once (negative U), and there the charge 0 lies 0.26 eV higher.", "Counting from the valence-band top, the study from r²SCAN+rVV10's energies, in the same gap, has (+1/−1) at 1.18 eV.", "At a charge of +1, it has 1 Se at 1.47 Å. At a charge of −1, it has 1 Nb at 1.81 Å, and one Se atom has moved 0.9 Å away from it."]}, "run_times": {"this_property": ["Our DFT code, r²SCAN single point, 2 runs (16 atoms): 21 s (24 k-points) and 43 s (120 k-points) on 4 vCPUs (AMD EPYC).", "Our DFT code, r²SCAN single point with band energies (16 atoms, 24 k-points, bands at 50 k-points): 20 s on 16 vCPUs (AMD EPYC).", "Our DFT code, r²SCAN single point with band energies (16 atoms, 24 k-points, bands at 18 k-points): 38 s on 4 vCPUs (AMD EPYC).", "Our DFT code, HSE06 single point with band energies (16 atoms, 36 k-points, bands at 3 k-points): 4.2 min on 16 vCPUs (AMD EPYC).", "Our DFT code, r²SCAN single point with band energies (16 atoms, 48 k-points, bands at 4 k-points): 33 s on 4 vCPUs (Intel Xeon).", "Our DFT code, r²SCAN DFPT Γ-point phonons, permittivity and Born charges with their ground state (16 atoms, 48 k-points, further k-points of its own for the field's response): 1.9 min on 16 vCPUs (AMD EPYC).", "Our DFT code, r²SCAN DFPT Γ-point phonons with their ground state (16 atoms, 162 k-points): 2.4 min on 16 vCPUs (AMD EPYC).", "pydefect, finite-size charge corrections, 14 runs: 2 to 4 s each on 4 vCPUs (AMD EPYC), summing to 49 s.", "Its runs, timed or not, include those on the perfect crystal, and the semilocal search for the defect's structures."]}}